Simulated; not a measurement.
{"formula": "La3Sc2", "space_group": "R-3m", "property": "electric field gradients and quadrupole couplings", "method": {"name": "r²SCAN", "program": "dft", "known_error": "In our tests on 74 crystals, none a known magnet or with a U, 83 quadrupole couplings lay typically 10% from the measured ones, but small ones can be far off, and in four salts with nearly degenerate d orbitals Fe's Mössbauer splittings were mostly 1.6 to 3 times too large."}, "notes": ["The gradients are for atoms at rest. Vzz is the tensor's principal value of largest size. A coupling is the size of eQVzz/h, for the isotope's tabulated quadrupole moment Q (Stone, IAEA, INDC(NDS)-0833, 2021). A site's number counts its element's sites in the structure's order.", "The gradients are those of the magnetic state, whose order, uneven filling of the orbitals or slight distortion can give a site a gradient or an asymmetry that the structure's symmetry forbids. Where it makes a site's atoms differ, the largest is given. An NQR line leaves out the hyperfine field of that order, which would split it."], "caution": "Some of these results are doubtful; see the notes after them.", "structure": {"cell": {"a": 3.595, "c": 42.784}, "sites": [["La", "3a", 0, 0, 0], ["La", "6c", 0, 0, 0.2039], ["Sc", "6c", 0, 0, 0.398]], "relaxed_in": "r²SCAN", "starting_structure": "a calculated one from the Alexandria database"}, "values": {"sites": {"La1": {"Vzz_1e21_V_per_m2": -0.78, "asymmetry": 0.6, "isotope": "139La", "quadrupole_coupling_size_MHz": 3.88, "highest_NQR_line_MHz": 0.8}, "La2": {"Vzz_1e21_V_per_m2": -3.98, "asymmetry": 0.02, "isotope": "139La", "quadrupole_coupling_size_MHz": 19.8, "highest_NQR_line_MHz": 4.25}, "Sc": {"Vzz_1e21_V_per_m2": 1.93, "asymmetry": 0.02, "Vzz_axis": "along c", "isotope": "45Sc", "quadrupole_coupling_size_MHz": 10.3, "highest_NQR_line_MHz": 2.2}}}, "ground_state": {"method": "r²SCAN", "program": "dft", "energy_above_hull_meV_per_atom": 87, "magnetic_order": "antiferromagnetic"}, "notes_on_the_results": {"notes": ["At La1 and La2, a coarser mesh of k-points may change the gradient by up to a quarter, or by 0.04 × 10²¹ V/m² where it is small.", "The remaining notes are on the crystal's structure and ground state.", "DFT often gives a metal weak moments that the real one lacks, so this one's may not be real."]}, "run_times": {"this_property": ["r²SCAN single point with electric field gradients, with its SCF unconverged, 2 runs (10 atoms, 1,330 k-points, spin-polarised): 24 to 54 min each on 16 vCPUs (Intel Xeon).", "r²SCAN single point with electric field gradients (10 atoms, 1,330 k-points, spin-polarised): 16 min on 32 vCPUs (Intel Xeon).", "r²SCAN single point with electric field gradients (10 atoms, 576 k-points, spin-polarised): 22 min on 16 vCPUs (Intel Xeon).", "Together these used 35 vCPU-hours."]}}